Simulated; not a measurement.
{"formula": "B6P", "space_group": "R-3m", "property": "lattice thermal conductivity", "of": {"temperature_K": 300}, "method": {"name": "the phonons' Boltzmann equation with three-phonon, four-phonon and isotope scattering, and wave-like tunnelling between branches, on forces from r²SCAN", "program": "The DFT code, phono3py 4.13 and FourPhonon 1.3, with our own scripts for the force constants", "known_error": "In our test of r²SCAN near 300 K on 44 crystals that are bonded in three dimensions, it lay typically 13% above single crystals' measured values and 50% above polycrystals', and one in ten was off by a factor of 2."}, "notes": ["The conductivity is a mean over directions, for the perfect lattice as it is at 0 K, whether or not that survives to this temperature.", "The force constants were fitted to the forces in 86 randomly displaced supercells, with Born charges found by perturbation theory with r²SCAN.", "The strongest bonds set the cubic forces' share, which says little of a loosely held atom.", "The carriers' medians are weighted by the heat that each mode carries, and that of the free path needn't be the product of the other two. These medians follow whichever modes still carry the heat, so more scattering can raise them.", "Branches are counted from the lowest at each wavevector.", "The phonons' mesh has 441 wavevectors, and a listed mode's share of the heat is that of all its equivalent wavevectors together. The modes nearest Γ also stand for the longer waves that the mesh misses, so their shares, and those of the lowest frequencies, depend on the mesh.", "The grains' walls are taken to scatter every phonon. The values by axis within one grain have the bulk crystal's tunnelling.", "An element's sites are numbered in the order in which the structure lists them.", "Wavevectors q are in the reciprocal axes of the conventional cell.", "The remaining notes are on the crystal's structure and ground state.", "The gap in r²SCAN is typically 20 to 30% too narrow, by our tests."], "structure": {"cell": {"a": 5.98, "c": 11.829}, "sites": [["B", "18h", 0.1046, 0.8954, 0.3826], ["B", "18h", 0.1555, 0.8445, 0.5284], ["P", "6c", 0, 0, 0.0949]], "relaxed_in": "r²SCAN", "starting_structure": "a calculated one from the Materials Project"}, "values": {"conductivity_W_per_m_K": 200, "conductivity_by_axis_W_per_m_K": {"a": 210, "b": 210, "c": 190}, "isotopically_pure_conductivity_W_per_m_K": 230, "conductivity_in_100_nm_grains_W_per_m_K": 46, "conductivity_by_axis_within_one_100_nm_grain_W_per_m_K": {"a": 48, "b": 48, "c": 42}, "frequency_below_which_heat_is_carried_in_100_nm_grains_cm-1": {"50%": 266, "90%": 449}, "percent_of_heat_by_the_lowest_three_branches_in_100_nm_grains": 61, "lattice_thermal_diffusivity_mm2_per_s": 93, "isochoric_heat_capacity_MJ_per_m3_K": 2.18, "heat_carriers": {"median_free_path_nm": 520, "median_speed_km_per_s": 8.0, "median_lifetime_ps": 68, "percent_of_heat_capacity_that_carries_half_the_heat": 1.1}, "frequency_below_which_heat_is_carried_cm-1": {"50%": 169, "90%": 338}, "percent_of_heat_by_frequency_cm-1": {"0 to 100": 18, "100 to 150": 22, "150 to 200": 23, "200 to 250": 16, "250 to 300": 7, "300 to 350": 4, "350 to 400": 4, "400 to 450": 2, "over 450": 3}, "percent_of_heat_by_branch": {"1": 27, "2": 36, "3": 25, "4": 2, "5": 2, "6": 1, "7 to 42": 7}, "modes_that_carry_the_most_heat": [{"branch": 2, "at": "q = (1/7, 0, 0)", "equivalent_wavevectors": 6, "frequency_cm-1": 81, "speed_km_per_s": 8.6, "lifetime_ps": 240, "percent_of_heat": 7.0}, {"branch": 3, "at": "q = (1/7, 0, 0)", "equivalent_wavevectors": 6, "frequency_cm-1": 126, "speed_km_per_s": 13, "lifetime_ps": 94, "percent_of_heat": 6.5}, {"branch": 1, "at": "q = (1/7, 0, 0)", "equivalent_wavevectors": 6, "frequency_cm-1": 80, "speed_km_per_s": 8.5, "lifetime_ps": 210, "percent_of_heat": 5.9}, {"branch": 3, "at": "q = (1/7, 0, 1/3)", "equivalent_wavevectors": 6, "frequency_cm-1": 169, "speed_km_per_s": 12, "lifetime_ps": 68, "percent_of_heat": 3.2}, {"branch": 3, "at": "q = (0, 1/7, 1/3)", "equivalent_wavevectors": 6, "frequency_cm-1": 173, "speed_km_per_s": 12, "lifetime_ps": 61, "percent_of_heat": 3.1}, {"branch": 2, "at": "q = (1/7, 0, 1/3)", "equivalent_wavevectors": 6, "frequency_cm-1": 116, "speed_km_per_s": 8.4, "lifetime_ps": 120, "percent_of_heat": 3.0}, {"branch": 1, "at": "q = (0, 0, 1/3)", "equivalent_wavevectors": 2, "frequency_cm-1": 83, "speed_km_per_s": 8.5, "lifetime_ps": 240, "percent_of_heat": 2.7}, {"branch": 2, "at": "q = (0, 0, 1/3)", "equivalent_wavevectors": 2, "frequency_cm-1": 83, "speed_km_per_s": 8.5, "lifetime_ps": 240, "percent_of_heat": 2.7}], "heat_capacity_weighted_anharmonic_linewidth_percent_of_frequency": 0.14, "cubic_forces_at_classical_thermal_displacements_percent_of_harmonic": 12, "four_phonon_percent_of_heat_carrying_phonons_scattering": 1, "tunnelling_percent_of_conductivity": 0}, "measured": ["Measured: thermal conductivity 38 W/(m K) (boron carbide type, polycrystal, 300 K).", "Measured: thermal conductivity 0.38 W/(cm K), or 38 W/(m K) (polycrystal, 298 K, impure oligocrystalline sample).", "Measured: thermal conductivity 0.38 W/(cm K) (rhombohedral)."], "ground_state": {"method": "r²SCAN", "program": "dft", "energy_above_hull_meV_per_atom": 0, "magnetic_order": "none"}, "notes_on_the_results": {"notes": ["The conductivity would be 1% higher without four-phonon scattering, and 1% lower in the relaxation-time approximation.", "Our own correction for the longest sound waves, which phono3py's mesh samples poorly, gives 18% of the conductivity.", "By the fitted force constants, the lowest optical mode at Γ is 341 cm⁻¹, moving the atoms mostly along c, with 65% of its kinetic energy on P and 35% on B (25% on B1 and 11% on B2); and the lowest mode of the waves that double the cell, at q = (1/2, 0, 1/2), is 234 cm⁻¹, moving the atoms mostly along c, with 82% of its kinetic energy on P and 18% on B.", "A separate calculation of its harmonic spectrum, by frozen waves, found no imaginary mode at its own wavevectors."]}, "run_times": {"this_property": ["Drawing of randomly displaced supercells: 2 s on 4 vCPUs (AMD EPYC).", "r²SCAN single point, 76 runs: from 5 s (56 atoms, 12 k-points) to 16 s (70 atoms, 25 k-points) on 16 vCPUs, summing to 9.9 min.", "r²SCAN single point, 14 runs: from 8 s (42 atoms, 12 k-points) to 12 s (42 atoms, 16 k-points) on 4 vCPUs (AMD EPYC), summing to 2.3 min.", "r²SCAN DFPT permittivity and Born charges with their ground state (14 atoms, 5×5×5 k-mesh, further k-points of its own for the field's response): 12 s on 16 vCPUs (Intel Xeon).", "phono3py and FourPhonon, phonon Boltzmann transport with three-phonon scattering and randomly sampled four-phonon processes, after a fit of force constants to given forces (14 atoms, 441 three-phonon q-points): 1.9 min on 16 vCPUs (AMD EPYC).", "Together these used 3.4 vCPU-hours."]}}